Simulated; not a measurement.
{"formula": "FeRh4CuIn2", "space_group": "P4/mmm", "property": "optical response and colour of a metal", "method": {"name": "r²SCAN", "program": "dft", "known_error": "In our tests on 21 metals, its reflectance near 633 nm missed the measured one by 4 percentage points in the median, but by 19 to 28 in copper, TiN and AuAl₂, and in an earlier test by 38 in VN."}, "notes": ["The spectrum is that of independent particles, without local fields or spin–orbit coupling. The free electrons' damping isn't calculated, but taken as 0.1 eV. The transitions between bands are smeared by 0.1 eV, and their lifetimes, which would smooth peaks and dips, are left out.", "A reflectance is a flat surface's at normal incidence, and the colour is that of its mirror reflection in daylight. They and ε are means over polarisations. The film is free-standing and has that mean ε, and the sunlight is AM1.5G. The sphere is far smaller than the wavelength, and a value for a range is a mean over photon energy.", "These are the figures of the magnetic order that is given, and can change much with that order. The plasma energy and colour can be far off if the moments are false.", "The lowest plasmon is taken as the first energy at which ε₁ rises through zero with an ε₂ under 2, or under 5 if that zero is sharp.", "The remaining notes are on the crystal's structure and ground state.", "r²SCAN puts the magnetic metals Cr, Fe and Co too low in energy beside many of their compounds, so one that has been made can seem unstable, most of all where that element is among its competing phases.", "r²SCAN can give a metal moments that are too large, or that the real one lacks, and can choose the wrong order."], "values": {"unscreened_plasma_energy_of_free_electrons_eV": 4.44, "polarisation_of_plasmon_and_onset": "none, as they are those of the mean ε", "lowest_plasmon_eV": null, "interband_onset_eV": null, "reflectance_percent": {"450 nm": 57, "550 nm": 59, "633 nm": 59, "650 nm": 59}, "permittivity_at_633_nm": {"ε1": -1.5, "ε2": 27}, "interband_ε2": {"0.5 eV": 22, "0.75 eV": 19, "1 eV": 28, "1.25 eV": 32, "1.5 eV": 32, "2 eV": 26, "3 eV": 14, "5 eV": 6.8}, "plasmonic_quality_−ε1/ε2_at_633_nm": 0.06, "colour_CIELAB": {"L*": 81, "a*": 0, "b*": 2, "C*": 2}, "sunlight_absorbed_by_an_opaque_piece_percent": 41, "daylight_through_a_10_nm_film_percent": 19, "width_of_hyperbolic_range_eV": 0.0, "absorption_of_a_small_sphere_in_water_um2_per_um3": {"400 to 700 nm": 14, "700 to 1350 nm": 4.1}, "mean_interband_ε2_from_800_to_2500_nm": 27}, "structure": {"cell": {"a": 4.365, "c": 6.199}, "sites": [["Fe", "1a", 0, 0, 0], ["Rh", "4i", 0, 0.5, 0.2475], ["Cu", "1d", 0.5, 0.5, 0.5], ["In", "1b", 0, 0, 0.5], ["In", "1c", 0.5, 0.5, 0]], "relaxed_in": "r²SCAN", "starting_structure": "a calculated one from the Open Quantum Materials Database"}, "ground_state": {"method": "r²SCAN", "program": "dft", "energy_above_hull_meV_per_atom": 24, "magnetic_order": "ferromagnetic"}, "notes_on_the_results": {"notes": ["The mean ε₁ first rises through zero at 0.76 eV, but with an ε₂ of 24 that is too damped to count as a plasmon. The mean ε has no plasmon up to 24 eV.", "Up to 8 eV, the mean ε₂ of the transitions between bands has local peaks of 32 at 1.3 eV and 6.8 at 5.0 eV. It is already over 1 at 0.3 eV, the lowest energy that is looked at, so no onset is given.", "At 633 nm, depending on the polarisation, it reflects 60% across c and 58% along c, a contrast of 2 points.", "Between 0.5 and 5 eV, a small sphere of it in water absorbs with its most prominent peak at 4.36 eV, where its cross-section for each volume is 68 μm² per μm³ and ε is −1.2 + 5.8i for the polarisation that absorbs most. The sphere's plasmon needs ε₁ near −3.5 and a small ε₂.", "From 5.23 eV to 5.36 eV, ε₁ is negative for one polarisation and positive for another, and that is the widest of several such stretches. But to count as hyperbolic it has to be larger in size than ε₂ in both, and no such range is 0.05 eV wide. Within that stretch it comes nearest at 5.31 eV, where ε is 0.30 + 6.8i across c and −0.32 + 6.7i along c."]}, "run_times": {"this_property": ["r²SCAN single point with independent-particle optics (8 atoms, 720 k-points, 180-point k-mesh for the optics, 132 bands, k·p interpolation between the k-points, spin-polarised): 2.5 min on 4 vCPUs (AMD EPYC)."]}}